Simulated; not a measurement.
{"formula": "La6Ni2Au", "space_group": "Immm", "property": "orbital make-up of the electronic states", "method": {"name": "r²SCAN, with Löwdin's projections of the states", "program": "our DFT code", "known_error": "In our tests on 61 crystals, our DFT code and VASP agreed within 0.05 eV on a centre and 1 point on a share nine times in ten, but another choice of orbitals often changes a share by 10 to 60% of itself, and typically moves a centre by 0.1 eV, or by 0.3 for an early metal's d and 0.7 for a metal's p."}, "notes": ["Our DFT code projects the states on free atoms' orbitals, made orthogonal by Löwdin's method, and our own script averages over energy, so counts and shares are approximate.", "A shell's centre is the mean energy of the middle 80% of its filled states, over all its element's atoms, and its marks are the means around their 10% and 90% points. Its count includes its share of the bonds, so a formally empty shell has one too.", "Energies are from the Fermi level, and states are counted down to −12 eV, or −17 for La 5d. A shell may have gaps between its marks, so its centre is a mean and needn't be a level. Weight in a distant band can pull a mark far out, and the centre too.", "Densities of states are of both spins, and are converged to about 5%, except beside narrow peaks and in dips. Those at the Fermi level are averaged over about 0.1 eV, so beside a steep edge they take in its tail.", "The rest of the states lies in shells that aren't named, such as most elements' outer s, or in no orbital, as between the atoms. Most metals' empty p shells aren't projected on, so their neighbours' counts and shares take in part of that weight.", "The d shell of La is wide enough to take in part of the neighbours' states, so its weight in the filled states and at the Fermi level can be too high.", "The f shell of La is empty in the free atom, so its count is mixed in from other states, and its weight in the filled states and at the Fermi level depends much on the projection.", "These states are calculated without spin–orbit coupling, which would split Au 5d."], "structure": {"cell": {"a": 9.374, "b": 10.39, "c": 10.554}, "sites": [["La", "8l", 0, 0.2914, 0.203], ["La", "8m", 0.2099, 0, 0.1678], ["La", "8n", 0.3069, 0.3259, 0], ["Ni", "4g", 0, 0.1281, 0], ["Ni", "4i", 0, 0, 0.3646], ["Au", "2b", 0, 0.5, 0.5], ["Au", "2d", 0.5, 0, 0.5]], "relaxed_in": "r²SCAN", "starting_structure": "a calculated one from the Alexandria database"}, "values": {"filled_shells": {"La 5d": {"electrons_per_atom": 2.3, "centre_eV": -1.47, "lower_mark_eV": -3.7, "upper_mark_eV": -0.2}, "La 4f": {"electrons_per_atom": 0.2, "centre_eV": -1.37, "lower_mark_eV": -3.4, "upper_mark_eV": -0.2}, "Ni 3d": {"electrons_per_atom": 8.8, "centre_eV": -2.15, "lower_mark_eV": -2.6, "upper_mark_eV": -1.5}, "Au 5d": {"electrons_per_atom": 9.5, "centre_eV": -4.79, "lower_mark_eV": -5.2, "upper_mark_eV": -4.3}}, "states_at_the_fermi_level_per_eV_per_atom": 0.84, "mean_states_per_eV_per_atom_in_ranges_from_the_fermi_level": {"−1.5 to 0 eV": 0.91, "−0.3 to 0 eV": 0.88, "0 to 0.3 eV": 0.89, "0 to 1.5 eV": 1.44}, "shares_at_the_fermi_level_percent": {"La 5d": 70, "La 4f": 7, "Ni 3d": 7, "Au 5d": 1, "the rest": 16}, "states_at_the_fermi_level_per_eV_per_atom_of_its_element": {"La 5d": 0.87, "La 4f": 0.091, "Ni 3d": 0.25, "Au 5d": 0.069}}, "ground_state": {"method": "r²SCAN", "program": "our DFT code", "energy_above_hull_meV_per_atom": 15, "magnetic_order": "none"}, "notes_on_the_results": {"notes": ["Within 1.5 eV of the Fermi level the density of states, per eV and atom and averaged over about 0.1 eV, is highest (1.84) at the upper end of that range. Within 1.5 eV of the Fermi level it is lowest (0.81) at −0.40 eV."]}, "run_times": {"this_property": ["Our DFT code, r²SCAN single point with density of states (18 atoms, 5×5×5 k-mesh, 10×10×10 k-mesh for the density of states): 1.9 min on 16 vCPUs (AMD EPYC)."]}}